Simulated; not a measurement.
{"formula": "Sr2OI2", "space_group": "Ibam", "property": "Seebeck coefficient against doping and temperature", "of": {"carriers": "electrons"}, "method": {"name": "Boltzmann equation at a constant relaxation time, on r²SCAN's bands with spin–orbit coupling and without rVV10", "program": "The DFT code and BoltzTraP2 26.3.1", "known_error": "In our only tests with gaps over 1 eV in r²SCAN, on three oxides and TiCoSb, whose gaps reach 2.2 eV, it fell short of all 14 measured coefficients, typically by a third."}, "notes": ["BoltzTraP2 interpolated the bands from 130 k-points that symmetry leaves distinct, and misses further points near the edges by about 2 meV.", "Each mass is that of one parabolic band with as many electrons and the same conductivity or Seebeck coefficient.", "The values without an axis are for grains of all orientations side by side.", "While one sign of carrier conducts, the coefficient depends on how the relaxation time changes with energy, and not on its length. The second set of values has scattering in proportion to the density of states, which in doped crystals missed measurements by more, nearly always falling short, and sometimes had the wrong sign.", "Doping only moves the Fermi level in the static crystal's bands, which is crude at 10²¹ per cm³. Phonon drag and polarons are left out, and whether the crystal can be so doped or so heated isn't calculated.", "The remaining notes are on the crystal's structure and ground state.", "The gap in r²SCAN+rVV10 is typically 20 to 30% too narrow, by our tests.", "With spin–orbit coupling a gap in r²SCAN+rVV10 is usually too narrow, so it needn't be nearer the real one than the gap without."], "caution": "Some of these results are doubtful; see the notes after them.", "structure": {"cell": {"a": 7.379, "b": 13.063, "c": 6.485}, "sites": [["Sr", "8j", 0.1719, 0.0902, 0], ["O", "4a", 0, 0, 0.25], ["I", "8j", 0.1513, 0.3493, 0]], "relaxed_in": "r²SCAN+rVV10", "starting_structure": "a measured one from the Crystallography Open Database"}, "values": {"net_doping_per_cm3": [1e+18, 1e+19, 1e+20, 1e+21], "seebeck_coefficient_microvolt_per_K": {"300 K": [-410, -219, -71, null], "600 K": [-501, -305, -130, null], "900 K": [-558, -361, -178, null]}, "seebeck_coefficient_with_scattering_by_density_of_states_microvolt_per_K": {"300 K": [-361, -176, -47, null], "600 K": [-451, -257, -90, null], "900 K": [-502, -306, -126, null]}, "seebeck_coefficient_by_axis_microvolt_per_K": {"a": {"300 K": [-411, -219, -72, null], "600 K": [-502, -306, -133, null], "900 K": [-562, -365, -183, null]}, "b": {"300 K": [-411, -219, -72, null], "600 K": [-502, -306, -131, null], "900 K": [-558, -361, -178, null]}, "c": {"300 K": [-410, -218, -71, null], "600 K": [-500, -304, -129, null], "900 K": [-555, -358, -175, null]}}, "conductivity_over_relaxation_time_1e18_per_ohm_m_s": {"300 K": [0.056, 0.55, 5.3, null], "600 K": [0.054, 0.54, 5.2, null], "900 K": [0.053, 0.53, 5.1, null]}, "conductivity_over_relaxation_time_by_axis_1e18_per_ohm_m_s": {"a": {"300 K": [0.033, 0.33, 3.2, null], "600 K": [0.033, 0.33, 3.2, null], "900 K": [0.032, 0.32, 3.2, null]}, "b": {"300 K": [0.066, 0.65, 6.4, null], "600 K": [0.064, 0.64, 6.3, null], "900 K": [0.063, 0.63, 6.1, null]}, "c": {"300 K": [0.068, 0.67, 6.4, null], "600 K": [0.065, 0.65, 6.3, null], "900 K": [0.063, 0.63, 6.1, null]}}, "fermi_level_above_the_conduction_band_bottom_eV": {"300 K": [-0.06, 0.01, 0.14, null], "600 K": [-0.17, -0.05, 0.13, null], "900 K": [-0.31, -0.12, 0.1, null]}, "conductivity_mass_in_electron_masses": {"300 K": [0.51, 0.51, 0.53, null], "600 K": [0.52, 0.52, 0.54, null], "900 K": [0.53, 0.54, 0.55, null]}, "seebeck_mass_in_electron_masses": {"300 K": [0.52, 0.52, 0.53, null], "600 K": [0.53, 0.53, 0.54, null], "900 K": [0.55, 0.55, 0.57, null]}, "highest_power_factor_over_relaxation_time_1e10_W_per_m_K2_s": {"300 K": 3.2, "600 K": 10, "900 K": 19}, "doping_at_that_power_factor_per_cm3": {"300 K": 3e+19, "600 K": 6e+20, "900 K": 4e+20}, "seebeck_coefficient_at_that_power_factor_microvolt_per_K": {"300 K": -130, "600 K": -60, "900 K": -95}, "with_a_coefficient_of_at_least_100_microvolt_per_K": {"highest_power_factor_over_relaxation_time_1e10_W_per_m_K2_s": {"600 K": 8.9, "900 K": 19}, "doping_at_that_power_factor_per_cm3": {"600 K": 1e+20, "900 K": 4e+20}, "seebeck_coefficient_at_that_power_factor_microvolt_per_K": {"600 K": -126, "900 K": -100}}, "gap_of_these_bands_eV": 3.53}, "ground_state": {"method": "r²SCAN+rVV10", "program": "dft", "energy_above_hull_meV_per_atom": 0, "magnetic_order": "none"}, "notes_on_the_results": {"notes": ["The bands have a gap of 3.53 eV, against a gap of 3.69 eV without spin–orbit coupling.", "Within 0.3 eV of their bottom, the conduction bands have minima at the zone-boundary point k = (0, 1, 0) (one valley). Here k is in the reciprocal axes of the conventional cell. Valleys with a barrier of under 15 meV between them count as one.", "A null Seebeck coefficient at one doping is where the Fermi level would lie over 0.5 eV beyond the gap, which wasn't calculated.", "The highest power factor is sought among the dopings of 10¹⁷ to 10²¹ per cm³ that give the coefficient the carriers' own sign, and leave the Fermi level within 0.5 eV of the gap. At 600 and 900 K its coefficient is under 100 μV/K in size, so the carriers' own conduction of heat would leave a poor thermoelectric."]}, "run_times": {"this_property": ["r²SCAN single point, 2 runs (10 atoms): 6 s (32 k-points) and 13 s (135 k-points) on 4 vCPUs (AMD EPYC).", "r²SCAN single point with band energies, 3 runs (10 atoms, 32 k-points): from 10 s (bands at 10 k-points) to 20 s (bands at 62 k-points) on 4 vCPUs (AMD EPYC), summing to 42 s.", "r²SCAN+SOC single point with band energies, 3 runs (10 atoms, 32 k-points): from 13 s (bands at 30 k-points) to 35 s (bands at 88 k-points) on 16 vCPUs (AMD EPYC), summing to 74 s.", "BoltzTraP2, band interpolation and Boltzmann transport (10 atoms, 12 bands, 130 irreducible k-points): 6 s on 4 vCPUs (AMD EPYC).", "BoltzTraP2, band interpolation and search for valleys (10 atoms, 12 bands, 130 irreducible k-points): 3 s on 4 vCPUs (AMD EPYC).", "Together these used 24 vCPU-minutes."]}}